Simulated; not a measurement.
{"formula": "Cr4Mn2Al3C3", "space_group": "C2/c", "property": "plasma frequency and Fermi velocity", "method": {"name": "r²SCAN", "program": "The DFT code and BoltzTraP2 26.3.1", "known_error": "In our tests on 28 metals, its plasma frequencies missed the measured ones by 13% in the median and were mostly too high, most of all in the magnets Fe and FeSn, at 1.7 and 2.6 times the measured."}, "notes": ["BoltzTraP2 interpolated the bands from 580 irreducible k-points. The sums over the Fermi surface are at 300 K, without spin–orbit coupling. The plasma frequency is Drude's, unscreened. All electrons are taken to have one mean free path λ, which isn't calculated. Correlations that make electrons heavier are left out.", "These are the figures of the magnetic order that is given, and can change much with that order.", "The remaining notes are on the crystal's structure and ground state.", "r²SCAN puts the magnetic metals Cr, Fe and Co too low in energy beside many of their compounds, so one that has been made can seem unstable, most of all where that element is among its competing phases.", "r²SCAN can give a metal moments that are too large, or that the real one lacks, and can choose the wrong order."], "structure": {"cell": {"a": 8.586, "b": 4.982, "c": 13.114, "beta": 102.69}, "sites": [["Cr", "8f", 0.1111, 0.0866, 0.0842], ["Cr", "8f", 0.2238, 0.0822, 0.4159], ["Mn", "8f", 0.0518, 0.4174, 0.9079], ["Al", "4e", 0, 0.9248, 0.25], ["Al", "8f", 0.1708, 0.4129, 0.2501], ["C", "4c", 0.25, 0.25, 0], ["C", "8f", 0.083, 0.2508, 0.5]], "relaxed_in": "r²SCAN", "starting_structure": "a calculated one from the Open Quantum Materials Database"}, "values": {"plasma_frequency_eV": 1.42, "rms_fermi_velocity_1e5_m_per_s": 1.75, "resistivity_times_mean_free_path_1e-16_ohm_m2": 50.0, "lowest_plasma_frequency_eV": 0.59, "highest_plasma_frequency_eV": 1.71, "resistivity_times_mean_free_path_along_best_axis_1e-16_ohm_m2": 36.0, "resistivity_times_mean_free_path_along_worst_axis_1e-16_ohm_m2": 147}, "ground_state": {"method": "r²SCAN", "program": "dft", "energy_above_hull_meV_per_atom": 8, "magnetic_order": "antiferromagnetic"}, "notes_on_the_results": {"notes": ["The plasma frequency is 1.71 eV along a, 1.68 along b and 0.59 normal to the ab plane, with a root mean square of 1.42. On their own k-mesh, these sums have 0.29 states per eV and atom at the Fermi level.", "The resistivity times λ is 36.0 × 10⁻¹⁶ Ω m² along b, 39.2 at 2° from a and 147 at 2° from the normal to the ab plane, with a harmonic mean of 50.0."]}, "run_times": {"this_property": ["r²SCAN single point with band energies, 6 runs (24 atoms, 363 k-points, spin-polarised): from 81 s (bands at 86 k-points) to 3.1 min (bands at 320 k-points) on 16 vCPUs (AMD EPYC), summing to 14 min.", "BoltzTraP2, band interpolation and Boltzmann transport, 3 runs (24 atoms, 18 bands): from 6 s (86 irreducible k-points) to 10 s (580 irreducible k-points) on 4 vCPUs (AMD EPYC), summing to 23 s.", "Together these used 3.7 vCPU-hours."]}}